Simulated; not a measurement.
{"property": "the formation energy and dipole of a step, from a vicinal face", "crystal": "fcc Cu", "terrace": "(111)", "step": "the A step (close-packed, with a square microfacet)", "vicinal_face": "(335)", "PBEsol_sizes_ang": {"terraces' width": 8.01, "step's period": 2.52, "step's height": 2.06}, "series": ["The A step (close-packed, with a square microfacet) on Cu(111), by the terraces' width", "The A step (close-packed, with a square microfacet) between (111) terraces, on the (335) faces of fcc crystals, by the crystal"], "method": "Plane-wave PAW DFT in VASP 6.6.1, in r²SCAN+rVV10, PBEsol, RPBE and LDA, with the dataset Cu (made for PBE), a cutoff of 400 eV and 0.3 eV of first-order Methfessel–Paxton smearing, from which the energies are extrapolated to none. In rVV10, b is 11.95. PBEsol relaxed the atoms, keeping their symmetry, until no force passed 0.009 eV/Å, with rough real-space projectors and 39 k-points in the whole zone. Each method's energy is a single point on that structure, stretched to the method's own bulk lattice, on 189 k-points in PBEsol and as dense a mesh in the others. Each slab's energy includes a small correction for the truncation of its Ewald sum. The runs have no spin. There is no spin–orbit, zero-point or thermal term. No reconstruction was tried, though some real faces and edges have one.", "definitions": "A vicinal face is a regular staircase of terraces and steps, each one layer high. The step's energy is the face's energy less that of its terraces, for each period or length of step, so it includes the steps' interaction at this spacing. The terraces' part is read from a straight line through the energies of relaxed flat slabs of 4 to 13 layers, whose single points have 1936 k-points, at as many Cu atoms for the area projected on the terrace. That fit, and the mean that gives the terrace's work function, weight the thicker slabs more. The dipole is the fall in the work function from the flat terrace's, times the face's area for each period of step and the vacuum's permittivity, and is positive with its positive end outward. Each slab was cut from the bulk crystal with a centre of inversion, so that its two faces are alike, and no atom is held. Lengths are in Å, and atoms are listed from the outermost in. Neighbours are those within 3.03 Å as cut. An atom's move and the mean change in its distances to them are from the slab as cut. Its d centre is the mean energy of its filled d states, relative to the Fermi level.", "known_errors": "This method missed our check against 13 measured step energies, some of which are free energies at high temperature. r²SCAN+rVV10's median error was 17% (PBEsol 11%, LDA 14%, RPBE 41%), within our mark of 20%, but only 61% of clearly different pairs came in the right order, where we asked for 80%. Its eight values on Cu, Ag, Pt and Pb were all within 20%, and two on TiN(100) within 31%. On Nb(110) it was five times the measured value, whose surface probably held oxygen. Its dipoles were 28% under the measured one on Cu(111), and 76% under on Pt(111). In PBEsol tests, steps' energies on Cu(111), Cu(100), Ru(0001), Mo(110) and Ir(111) stayed within ±1.5% in slabs 16 to 24 Å thick. Al's were up to 17% higher at 18 Å than at 24 Å with a denser k-mesh and wider smearing, and their dipoles were up to 3.5 times as large, or of the other sign. From 24 to 36 Å, four of Al's then stayed within ±3%, though their dipoles still moved by 10 to 28%. One on Ir(110) varied by ±9% from 18 to 30 Å, one on Pb(100) by ±10% from 18 to 24 Å, and one on Pb(111) by ±13% from 18 to 36 Å. On wide terraces of Cu and Ag, a k-mesh 1.7 times as dense each way moved them by 1 to 3%. Relaxing in each method moved those on Cu, Ru, Mo and TiN(100) by at most 0.5%. None of 13 steps found a lower structure when shaken in a cell twice as long.", "step_energy_meV_per_period": {"r²SCAN+rVV10": 333, "PBEsol": 318, "RPBE": 238, "LDA": 340}, "step_energy_meV_per_ang": {"r²SCAN+rVV10": 131.8, "PBEsol": 126.1, "RPBE": 91.6, "LDA": 136.2}, "agreement": "The methods agree on its sign, and their range is 33% of their mean.", "changes_in_PBEsol's_energy_per_period_in_numerical_checks": {"a slab about 13 Å thick in place of 18": "-4 meV (1%)", "a k-mesh about 1.25 times as coarse each way": "-1 meV (0%)", "the two flat slabs of the nearest thicknesses in place of the line through all": "+0 meV (0%)"}, "vicinal_face's_surface_energy_J_per_m2": {"r²SCAN+rVV10": 2.02, "PBEsol": 1.806, "RPBE": 1.233, "LDA": 1.985}, "vicinal_face's_work_function_eV": {"r²SCAN+rVV10": 4.68, "PBEsol": 4.69, "RPBE": 4.36, "LDA": 4.96}, "step_dipole_debye_per_period": {"r²SCAN+rVV10": 0.136, "PBEsol": 0.126, "RPBE": 0.118, "LDA": 0.121}, "change_in_PBEsol's_dipole_on_the_thinner_slab": "+0.010 debye (8%)", "in_PBEsol": {"missing_neighbours_per_period_beyond_the_terraces'": 2.0, "estimate_from_the_terrace's_energy_and_square_roots_of_neighbour_counts_meV_per_period": 415, "fall_in_the_step's_energy_by_relaxation_meV_per_period": 44, "slab": {"face": "(335)", "atoms": {"Cu": 32}, "thickness_in_the_terrace's_layers": 8.7, "cell_ang": [[2.524, 0.0, 0.0], [1.262, 8.276, 0.0], [0.0, 0.0, 28.9]], "upper_face's_atoms_that_lack_neighbours": ["Cu at 1.89 7.92 22.77; 7 neighbours; moved by +0.00 -0.06 -0.12; bonds -1.9%; d centre -2.42 eV", "Cu at 3.16 5.85 22.31; 9 neighbours; moved by +0.00 -0.02 -0.04; bonds -0.8%; d centre -2.61 eV", "Cu at 1.89 3.77 21.79; 9 neighbours; moved by +0.00 +0.01 -0.01; bonds -0.8%; d centre -2.59 eV", "Cu at 0.63 1.66 21.31; 10 neighbours; moved by +0.00 +0.03 +0.06; bonds +0.1%; d centre -2.67 eV"]}}, "terrace's_surface_energy_J_per_m2": {"r²SCAN+rVV10": 1.822, "PBEsol": 1.613, "RPBE": 1.095, "LDA": 1.774}, "terrace's_work_function_eV": {"r²SCAN+rVV10": 4.92, "PBEsol": 4.92, "RPBE": 4.56, "LDA": 5.18}, "bulk_lattices_ang": {"r²SCAN+rVV10": {"a": 3.571}, "PBEsol": {"a": 3.57}, "RPBE": {"a": 3.677}, "LDA": {"a": 3.528}}, "run_times": ["r²SCAN+rVV10 fit of a bulk lattice, in VASP (1 atoms): 269 s on 16 vCPUs (AMD EPYC).", "PBEsol fit of a bulk lattice, in VASP (1 atoms): 50 s on 16 vCPUs (AMD EPYC).", "RPBE fit of a bulk lattice, in VASP (1 atoms): 55 s on 16 vCPUs (AMD EPYC).", "LDA fit of a bulk lattice, in VASP (1 atoms): 34 s on 16 vCPUs (AMD EPYC).", "PBEsol relaxation of a slab, in VASP (32 atoms): 290 s on 32 vCPUs (AMD EPYC).", "r²SCAN+rVV10 single point of a slab, in VASP (32 atoms): 1,337 s on 32 vCPUs (AMD EPYC).", "PBEsol relaxation of a slab, in VASP, 11 runs (4 to 23 atoms): 33 to 395 s each on 16 vCPUs (AMD EPYC, Intel Xeon).", "r²SCAN+rVV10 single point of a slab, in VASP, 10 runs (4 to 13 atoms): 182 to 1,030 s each on 16 vCPUs (AMD EPYC, Intel Xeon).", "PBEsol single point of a slab, in VASP, 2 runs (32 atoms): 352 to 877 s each on 32 vCPUs (AMD EPYC, Intel Xeon).", "PBEsol single point of a slab, in VASP, 11 runs (4 to 23 atoms): 43 to 512 s each on 16 vCPUs (AMD EPYC, Intel Xeon).", "RPBE single point of a slab, in VASP (32 atoms): 603 s on 32 vCPUs (Intel Xeon).", "RPBE single point of a slab, in VASP, 10 runs (4 to 13 atoms): 32 to 542 s each on 16 vCPUs (AMD EPYC, Intel Xeon).", "LDA single point of a slab, in VASP (32 atoms): 456 s on 32 vCPUs (Intel Xeon).", "LDA single point of a slab, in VASP, 10 runs (4 to 13 atoms): 43 to 362 s each on 16 vCPUs (AMD EPYC, Intel Xeon)."]}